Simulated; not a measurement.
{"formula": "Na2ScPaS4", "space_group": "P2/m", "property": "plasma frequency and Fermi velocity", "method": {"name": "r²SCAN", "program": "The DFT code and BoltzTraP2 26.3.1", "known_error": "In our tests on 28 metals, its plasma frequencies missed the measured ones by 13% in the median and were mostly too high, most of all in the magnets Fe and FeSn, at 1.7 and 2.6 times the measured."}, "notes": ["BoltzTraP2 interpolated the bands from 450 irreducible k-points. The sums over the Fermi surface are at 300 K, without spin–orbit coupling. The plasma frequency is Drude's, unscreened. All electrons are taken to have one mean free path λ, which isn't calculated. Correlations that make electrons heavier are left out.", "In reality an actinide's 5f bands are much changed by spin–orbit coupling and by correlation, which are left out, so these figures are only a rough guide wherever those bands reach the Fermi level.", "These are the figures of the magnetic order that is given, and can change much with that order.", "The remaining notes are on the crystal's structure and ground state.", "Few compounds of Pa have been made, so a missing competing phase is likelier than usual.", "A partly filled 5f shell has several states in r²SCAN, and a calculation can end in one that is up to 0.1 eV per atom above the lowest, with another gap and another ranking of the magnetic orders.", "r²SCAN puts the filled 5f levels of protactinium too high and the empty ones too low, which can close a gap.", "r²SCAN can give a metal moments that are too large, or that the real one lacks, and can choose the wrong order."], "caution": "Some of these results are doubtful; see the notes after them.", "values": {"plasma_frequency_eV": 1.15, "rms_fermi_velocity_1e5_m_per_s": 1.7, "resistivity_times_mean_free_path_1e-16_ohm_m2": 64.3, "lowest_plasma_frequency_eV": 0.17, "highest_plasma_frequency_eV": 1.58, "resistivity_times_mean_free_path_along_best_axis_1e-16_ohm_m2": 36.8, "resistivity_times_mean_free_path_along_worst_axis_1e-16_ohm_m2": null}, "structure": {"cell": {"a": 6.731, "b": 3.824, "c": 7.054, "beta": 107.92}, "sites": [["Na", "1a", 0, 0, 0], ["Na", "1e", 0.5, 0.5, 0], ["Sc", "1f", 0, 0.5, 0.5], ["Pa", "1g", 0.5, 0, 0.5], ["S", "2m", 0.2308, 0, 0.7217], ["S", "2n", 0.2419, 0.5, 0.2659]], "relaxed_in": "r²SCAN", "starting_structure": "a calculated one from the Alexandria database"}, "ground_state": {"method": "r²SCAN", "program": "dft", "energy_above_hull_meV_per_atom": 46, "magnetic_order": "antiferromagnetic"}, "notes_on_the_results": {"notes": ["The plasma frequency is 1.58 eV along a, 1.22 along b and 0.17 normal to the ab plane, with a root mean square of 1.15. On their own k-mesh, these sums have 0.38 states per eV and atom at the Fermi level.", "The resistivity times λ is 36.8 × 10⁻¹⁶ Ω m² along a, 52.5 along b and 2300 normal to the ab plane, with a harmonic mean of 64.3. A product of over 999 isn't given as a value, since it is only rough, and the k-mesh's noise can make it far too low.", "A plasma frequency under 0.2 eV may be mostly the k-mesh's noise.", "The remaining notes are on the crystal's structure and ground state.", "The ground state's moments on protactinium are the spins alone, without the orbital moments that spin–orbit coupling brings. The real moments on protactinium, and their order, may be quite different, or they may vanish."]}, "run_times": {"this_property": ["r²SCAN single point with band energies, 5 runs (16 atoms, 252 k-points, spin-polarised): from 19 s (bands at 182 k-points) to 88 s (bands at 320 k-points) on 16 vCPUs, summing to 4.6 min.", "BoltzTraP2, band interpolation and Boltzmann transport, 3 runs (16 atoms, 12 bands): from 3 s (67 irreducible k-points) to 4 s (450 irreducible k-points) on 4 vCPUs (AMD EPYC), summing to 10 s.", "Together these used 75 vCPU-minutes."]}}